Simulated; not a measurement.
{"step": "cyclo[C(C(C)(CH3))CHCHC(CH2)CHCH]* → cyclo[C(C(C)(CH2))CHCHC(CH2)CHCH]* + H*", "face": "Ru(0001)", "about": "Part of a network of reactions for the thermal atomic layer deposition of Ru on itself. The slab was cut from the crystal at rev-vdW-DF2's lattice (a = 2.711, c = 4.276 Å), and is 6.4 Å thick, with its lowest 50% of atoms held. In rev-vdW-DF2's tests of this slab with Cl, CO and an adatom, a finer k-mesh than the energies' moved an energy of adsorption by up to 0.01 eV (0.5%), a wider cell (where the site was the same) by 0.01 eV (0.6%), and more held layers by 0.07 eV (3.3%), where the percentages are of those energies' mean size.", "method": "Plane-wave PAW DFT in our DFT code. rev-vdW-DF2 made the structures and vibrations, from starts that learned potentials proposed, and r²SCAN+rVV10, optB88-vdW and RPBE are single points on those structures. optB88-vdW is close kin to rev-vdW-DF2, so their agreement shows little, and RPBE has no dispersion, so it binds large fragments too weakly. A star marks what is adsorbed. Each fragment is alone in its cell on a clean face, where a film that grows is crowded and rough. Energies are electronic, with no zero-point energy unless they say so. The slab is Ru100, with its lowest 50 atoms held, in a cell of 1.59 nm² by 25 Å, with a dipole correction. Its k-mesh is 2×2 shifted for structures and 3×3 shifted for energies, which are extrapolated from a Gaussian smearing of 0.2 eV. Each energy had a search for lower electronic states. rev-vdW-DF2's also tested for a magnet, and the other methods have spin only where it found one. Wavenumbers are with the slab held still, so by the reduced mass the stretch of a bond to one of its atoms is too low, by up to about half where that atom is much the lighter. Reactants and products are each at their lowest found, and apart, from runs that aren't among those timed here. Atoms count as bonded within 1.22 times the sum of their covalent radii plus 0.1 Å, and hollows of different stacking aren't told apart.", "search": "The learned potential PET-MAD began 18 scans and 40 guesses with the bonds half made, and refined the lowest, which it also tried at 24 other places. Another learned potential climbed from 32 copies of the lowest tops. DFT tried 2 of the lowest paths, and a lower one may exist. Moves between sites and conformers are taken to be faster than the step. One calculator jumped between all these structures, which is the likely cause of any warning on its trajectory's energy.", "known_errors": ["Against 15 barriers of small molecules on Ru, Rh, Ir and NiAl, derived from measurements (three are those of functionals that match molecular beams, one of them RPBE), the mean absolute error was 0.41 eV (46% of the mean size) in rev-vdW-DF2, 0.50 (55%) in r²SCAN+rVV10, 0.35 (39%) in optB88-vdW and 0.16 (18%) in RPBE. On average rev-vdW-DF2 put the 7 from the gas 0.56 eV (77%) too low, the 5 splittings on the surface 0.29 eV (31%) too low and the 3 recombinations 0.28 eV (22%) too high. In rev-vdW-DF2, 29 differences between them of over 0.2 eV (0.87 on average) were 58% off, and 86% had the right sign. So rev-vdW-DF2 missed our pass mark (0.2 eV and 25%, with differences under 50% off and 85% right in sign). RPBE met it. Trends between faces are barely tested. No measured case had a halogen, a precursor or a large ligand, or was on Mo or a silicide.", "A random 162 steps were searched again on PET-MAD alone, about three times as hard and from another seed. In rev-vdW-DF2 its top was over 0.1 eV lower (about 14% of a typical barrier) in 24, and that much higher in 11. Only 10 of the lower ones were converged saddles that lead to the products, and those were at most 0.5 eV lower.", "As a test of the program alone, VASP made r²SCAN+rVV10 single points on the same structures for 1099 steps of smaller fragments without spin. Its barriers differed from our DFT code's by a mean 0.004 eV (0.6% of their mean size), and by at most 0.03."], "outcome": "The top is a saddle that was converged on DFT's forces, with a negative curvature along its mode. DFT relaxations from its two sides gave the structures before and after it. Those could stop at 0.05 eV/Å, so either may be a shelf and no true minimum.", "top_above_the_reactants_eV": {"rev-vdW-DF2": 0.77, "r²SCAN+rVV10": 0.79, "optB88-vdW": 0.85, "RPBE": 0.94, "range": "0.17 eV, 20% of their mean size (0.08 eV without RPBE)"}, "reaction_energy_eV": {"rev-vdW-DF2": 0.04, "r²SCAN+rVV10": 0.02, "optB88-vdW": 0.11, "RPBE": 0.24, "range": "0.22 eV, 215% of their mean size (0.09 eV without RPBE)", "signs": "too near zero to tell"}, "rates": {"about": "By transition-state theory, at kT/h over the highest in free energy of the top and the two sides, with no tunnelling, diffusion or count of equivalent paths. Where two fragments meet, a constant is per site, and is to be multiplied by both coverages. The adsorbate's atoms vibrate harmonically on a rigid slab, with imaginary modes and those under 50 cm⁻¹ raised to that, which understates the entropy of what is loosely bound.", "°C": [200, 300, 400], "forward": {"rev-vdW-DF2_zero_point_change_to_the_top_eV": -0.15, "rev-vdW-DF2_prefactor_over_the_top_at_300_°C_per_s": "2.8e+12", "log10_rate_constant_per_s": {"rev-vdW-DF2": [5.9, 7.1, 7.9], "r²SCAN+rVV10": [5.6, 6.9, 7.7], "optB88-vdW": [5.0, 6.4, 7.3], "RPBE": [4.0, 5.5, 6.6], "range": [1.9, 1.6, 1.3], "range_without_RPBE": [0.9, 0.7, 0.6]}}, "backward": {"rev-vdW-DF2_zero_point_change_to_the_top_eV": -0.02, "rev-vdW-DF2_prefactor_over_the_top_at_300_°C_per_s": "1.4e+13", "log10_rate_constant_per_s": {"rev-vdW-DF2": [5.6, 7.0, 7.9], "r²SCAN+rVV10": [5.1, 6.5, 7.6], "optB88-vdW": [5.5, 6.9, 7.9], "RPBE": [5.9, 7.2, 8.1], "range": [0.8, 0.7, 0.5], "range_without_RPBE": [0.5, 0.5, 0.3]}}}, "in_rev-vdW-DF2": {"apart": {"cyclo[C(C(C)(CH3))CHCHC(CH2)CHCH]*": "C to 3 Ru; C to 1 Ru (×8)", "cyclo[C(C(C)(CH2))CHCHC(CH2)CHCH]*": "C to 3 Ru; C to 1 Ru (×9)", "H*": "H to 3 Ru"}, "along_the_path": {"before": {"eV_against_the_top_on_the_structures_mesh": -0.77, "parting_C3–H6_Å": 1.1, "bonded": "C to 3 Ru; C to 1 Ru (×8)"}, "top": {"eV_against_the_top_on_the_structures_mesh": 0.0, "parting_C3–H6_Å": 1.59, "bonded": "C to 3 Ru; C to 1 Ru (×9); H to 1 Ru"}, "after": {"eV_against_the_top_on_the_structures_mesh": -0.54, "parting_C3–H6_Å": 2.44, "bonded": "C to 3 Ru; C to 1 Ru (×9); H to 3 Ru"}}, "at_the_top": {"bonds_to_the_slab_Å": {"C1–Ru(s)": [1.97, 2.04, 2.12], "C2–Ru(s)": [2.14], "C3–Ru(s)": [2.42], "H6–Ru(s)": [1.7], "C7–Ru(s)": [2.34], "C8–Ru(s)": [2.26], "C10–Ru(s)": [2.23], "C12–Ru(s)": [2.29], "C13–Ru(s)": [2.23], "C16–Ru(s)": [2.27], "C18–Ru(s)": [2.22]}, "own_bonds_Å": {"C1–C2": 1.47, "C2–C3": 1.48, "C2–C7": 1.46, "C7–C8": 1.46, "C8–C10": 1.43, "C10–C12": 1.46, "C12–C13": 1.43, "C12–C16": 1.46, "C7–C18": 1.46, "C16–C18": 1.42}, "bader_charge_e": -1.04, "bader_charges_e": {"C1": -0.51, "C2": -0.07, "C3": -0.11, "C7": -0.06, "C8": -0.1, "C10": -0.1, "C12": -0.07, "C13": -0.14, "C16": -0.1, "C18": -0.1}, "work_function_eV": {"clean": 5.29, "with_it": 4.46}, "d_band_centre_of_the_bonded_atoms_when_clean_eV": -1.46, "largest_move_of_a_slab_atom_Å": 0.14, "wavenumbers_cm-1": "975i 99 113 177 238 295 301 314 326 335 352 388 409 446 469 518 520 578 602 637 649 661 707 730 756 779 796 831 860 890 939 954 964 1015 1057 1071 1120 1184 1231 1247 1276 1295 1362 1378 1387 1398 1424 1464 1733 2972 3008 3039 3040 3050 3053 3074 3083", "structure_Å": "C1 0.00 0.00 1.25; C2 0.24 1.22 2.03; C3 1.63 1.61 2.36; H4 2.27 0.77 2.63; H5 1.70 2.40 3.11; H6 2.39 2.70 1.49; C7 -0.93 2.07 2.13; C8 -0.88 3.53 2.22; H9 0.05 4.00 2.55; C10 -2.08 4.31 2.23; H11 -2.03 5.34 2.58; C12 -3.39 3.68 2.19; C13 -4.60 4.44 2.26; H14 -4.53 5.49 2.56; H15 -5.50 3.94 2.60; C16 -3.44 2.22 2.21; H17 -4.37 1.75 2.56; C18 -2.25 1.45 2.21; H19 -2.29 0.42 2.56; Ru(s) -1.51 -0.73 0.09; Ru(s) 1.35 -0.75 0.04; Ru(s) -0.12 1.69 -0.03; Ru(s) 2.57 1.71 0.12; Ru(s) -1.43 4.09 0.10; Ru(s) -4.22 4.06 0.09; Ru(s) -2.89 1.63 0.09"}}, "notes": ["Whatever has over nine atoms other than H is in a wider cell than the rest. Each energy is taken against its own cell's clean slab."], "run_times": ["a search for a fragment's poses with the learned potential PET-MAD (119 atoms): 949 s on 16 vCPUs (AMD EPYC).", "a search for a step's saddles with the learned potential PET-MAD (119 atoms): 1,460 s on 16 vCPUs (AMD EPYC).", "rev-vdW-DF2 search for a saddle and its ends in our DFT code, with the learned potential PET-MAD choosing the steps (119 atoms): 2,046 s on 16 vCPUs (AMD EPYC).", "rev-vdW-DF2 relaxation of a slab in our DFT code (100 atoms): 82 s on 16 vCPUs (AMD EPYC).", "rev-vdW-DF2 single point on a slab in our DFT code, with a search for lower electronic states, 3 runs (100 to 119 atoms): 47 to 1,113 s each on 16 vCPUs (AMD EPYC).", "r²SCAN+rVV10 single point on a slab in our DFT code, with a search for lower electronic states, 2 runs (100 to 119 atoms): 266 to 368 s each on 16 vCPUs (AMD EPYC).", "optB88-vdW single point on a slab in our DFT code, with a search for lower electronic states, 2 runs (100 to 119 atoms): 78 to 160 s each on 16 vCPUs (AMD EPYC).", "RPBE single point on a slab in our DFT code, with a search for lower electronic states, 2 runs (100 to 119 atoms): 54 to 128 s each on 16 vCPUs (AMD EPYC).", "searches for saddles and their ends with a learned potential, and not DFT (119 atoms): 17 s on one shared H100.", "rev-vdW-DF2 force constants of an adsorbate by finite differences in our DFT code, 4 runs (119 atoms): 1,034 to 1,317 s each on 16 vCPUs (AMD EPYC)."]}